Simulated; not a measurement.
{"formula": "TiS2", "space_group": "R-3m", "property": "spin–orbit splittings at the band edges", "method": {"name": "r²SCAN with spin–orbit coupling", "program": "dft", "known_error": "In our tests on 11 semiconductors with no atom heavier than tellurium, r²SCAN's split-off energies were typically 5% under the measured ones (in Carrier and Wei, arXiv:cond-mat/0403409), while its gaps are usually too narrow, and its spin splittings have had only one test against measurement (Sakano et al., arXiv:1205.3005)."}, "notes": ["The bands, and so the gap, were made self-consistent with spin–orbit coupling, with no atom moved.", "The crystal has an inversion, which with time reversal keeps every level twofold, so no band's spins are split.", "Coordinates of k are in the reciprocal axes of the conventional cell.", "The remaining notes are on the crystal's structure and ground state.", "A crystal with this formula and space group has been made, but this one began from another, predicted structure, and needn't have the same arrangement of atoms."], "caution": "The crystal's structure or ground state is in some doubt; see the notes after the results.", "structure": {"cell": {"a": 3.411, "c": 35.03}, "sites": [["Ti", "6c", 0, 0, 0.0819], ["S", "6c", 0, 0, 0.2112], ["S", "6c", 0, 0, 0.3752]], "relaxed_in": "r²SCAN+rVV10", "starting_structure": "a calculated one from the Alexandria database"}, "values": {"r²SCAN_gap_without_the_coupling_eV": 0.12, "r²SCAN_gap_with_the_coupling_eV": 0.08, "valence_top_at": "Γ", "conduction_bottom_at": "zone-boundary point k = (0.5, 0, 0.5)", "valence_spin_splitting_meV": 0, "valence_spin_splitting_coefficient_α_eV_Å": 0, "conduction_spin_splitting_meV": 0, "conduction_spin_splitting_coefficient_α_eV_Å": 0}, "measured": ["Measured on TiS2 (1T, P-3m1): band gap 0.17 eV.", "Measured on TiS2 (CdI2 type, P-3m1): band gap 0.3 eV (single crystal).", "Measured on TiS2 (C6 (CdI2 type), P-3m1): optical gap 0.7 eV (298 K, near-stoichiometric, slightly Ti-rich)."], "ground_state": {"method": "r²SCAN+rVV10", "program": "dft", "energy_above_hull_meV_per_atom": 5, "magnetic_order": "none"}, "notes_on_the_results": {"notes": ["Without the coupling, neither edge is a threefold level that lies clear of the other bands, so no split-off energy is given.", "The remaining notes are on the crystal's structure and ground state.", "The crystal lies 5 meV per atom above another structure of this formula, one from the Materials Project in space group P-3m1.", "In r²SCAN+rVV10, a gap as narrow as this crystal's is often half the real one, or less."]}, "run_times": {"this_property": ["r²SCAN single point, 2 runs (6 atoms): 5 s (100 k-points) and 5 s (432 k-points) on 4 vCPUs (AMD EPYC).", "r²SCAN single point with band energies, 2 runs (6 atoms, 200 k-points): 5 s (bands at 8 k-points) and 9 s (bands at 112 k-points) on 4 vCPUs (AMD EPYC).", "r²SCAN+SOC single point with band energies (6 atoms, 128 k-points, with a search for the band edges over many further k-points): 4 s on 16 vCPUs (AMD EPYC).", "Together these used 2.7 vCPU-minutes."]}}